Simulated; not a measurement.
{"material": "amorphous Zr₇₉Ti₂₁ oxide", "nominal_atomic_percent": {"O": 66.67, "Ti": 7.0, "Zr": 26.33}, "how_its_cells_were_made": "The learned potential PET-MAD-S 1.6 cooled 6 melts of about 100 atoms (starting temperature 3200 to 3900 K) at 71 to 240 K/ps, with its pressure corrected to DFT's, to 45% of their starting temperature, and then to 300 K in a few ps. VASP, in r²SCAN+rVV10 without spin, then relaxed each glass's atoms and volume at 0 K. Springs kept the hot anions from pairing. So fast a quench leaves more disorder than a real glass has, and the composition may really crystallise or unmix.", "cell": "Number 6 of 6. One cell's values scatter about the glass's.", "atoms_in_the_cell": {"O": 66, "Ti": 7, "Zr": 26}, "structure": {"method": "A learned potential's quench, last relaxed in r²SCAN+rVV10 by our DFT code.", "cubic_cell_side_angstrom": 10.649, "positions_angstrom": {"O": [[8.19, 9.87, 4.38], [7.98, 2.64, 6.56], [1.59, 8.06, 2.05], [0.15, 3.76, 1.0], [7.77, 5.85, 0.64], [6.41, 3.07, 8.38], [6.57, 1.71, 3.51], [10.43, 0.74, 9.89], [8.77, 3.08, 10.1], [10.47, 10.35, 7.24], [5.24, 2.93, 5.93], [4.29, 6.17, 7.71], [6.26, 6.58, 3.28], [6.89, 1.48, 0.07], [2.93, 2.86, 0.46], [0.06, 7.22, 7.76], [10.26, 6.43, 0.89], [8.51, 3.88, 2.14], [7.65, 0.27, 7.15], [6.42, 10.15, 2.34], [1.64, 4.99, 8.45], [2.32, 5.77, 0.11], [5.72, 8.78, 4.45], [5.51, 0.39, 5.77], [1.66, 2.72, 2.89], [2.22, 1.05, 8.4], [10.05, 1.43, 4.48], [2.2, 8.0, 9.56], [8.86, 8.41, 6.35], [9.33, 4.09, 4.46], [5.62, 3.83, 0.48], [3.94, 1.83, 3.29], [10.41, 2.57, 7.54], [0.35, 9.07, 4.27], [8.19, 10.03, 10.61], [7.55, 7.81, 9.14], [6.6, 7.35, 6.8], [7.03, 5.1, 5.41], [9.22, 1.36, 1.86], [2.07, 9.3, 7.29], [6.78, 8.05, 1.12], [0.58, 5.12, 3.15], [4.63, 0.94, 0.68], [9.5, 5.1, 6.81], [2.24, 10.28, 0.19], [1.54, 4.0, 5.7], [9.51, 5.46, 9.35], [9.28, 8.74, 2.12], [10.35, 8.51, 9.9], [4.82, 8.94, 10.15], [2.75, 7.75, 4.39], [2.86, 1.98, 6.16], [3.36, 4.84, 3.06], [8.69, 6.69, 3.5], [6.17, 4.35, 2.82], [1.17, 0.13, 2.66], [4.98, 1.06, 8.24], [5.01, 9.18, 7.41], [3.17, 10.32, 4.89], [3.8, 3.65, 8.54], [0.28, 6.75, 5.11], [4.83, 6.24, 10.1], [3.65, 9.84, 2.38], [4.21, 5.13, 5.35], [4.22, 7.06, 1.9], [7.18, 5.33, 8.11]], "Ti": [[7.65, 5.11, 3.78], [3.37, 5.34, 9.09], [0.02, 5.0, 5.41], [8.92, 1.11, 0.01], [2.26, 9.4, 3.62], [9.26, 4.68, 0.44], [6.29, 1.71, 6.99]], "Zr": [[10.27, 3.04, 3.0], [5.14, 0.23, 3.77], [0.68, 6.62, 9.63], [3.4, 3.32, 4.64], [5.83, 5.84, 1.21], [9.82, 10.44, 3.21], [6.17, 10.12, 0.41], [0.05, 7.1, 3.01], [8.54, 6.83, 7.56], [9.42, 1.16, 6.41], [5.5, 7.63, 8.6], [2.07, 4.36, 1.58], [1.8, 2.91, 7.62], [4.23, 6.59, 3.92], [6.83, 2.67, 1.89], [6.84, 9.27, 6.14], [7.29, 8.35, 3.1], [0.35, 8.55, 6.33], [3.12, 8.35, 0.69], [8.51, 3.78, 8.18], [3.55, 0.03, 6.95], [8.69, 7.89, 0.22], [2.71, 1.13, 1.62], [5.64, 4.72, 6.81], [1.13, 9.99, 9.16], [4.92, 2.39, 9.89]]}}, "density": {"method": "The volume that VASP's r²SCAN+rVV10 gave after the learned potential's quench.", "known_error": "It was 4% from the measured density (root mean square) in 45 oxide glasses and dense films.", "g_per_cm3": 5.17}, "thermal_conductivity": {"method": "Calculated by the harmonic theory of Allen and Feldman, in r²SCAN+rVV10 without spin, by our plane-wave PAW DFT code. That relaxed the cell's atoms again at its volume, to 0.003 eV/Å, and found its force constants by perturbation theory, at 500 eV and Γ. They were interpolated to 4×4×4 wavevectors, with the long-ranged forces of the Born charges. A mode's diffusivity sums its couplings to the others by the heat flux, and we gave that sum's delta function a Gaussian's standard deviation of 1.2 meV, which is four spacings of the lower half of the modes. The modes have Bose–Einstein statistics, and the structure is frozen at every temperature. Anharmonicity, the long free paths of sound waves, any electrons' heat and a film's interfaces are left out.", "known_error": "It usually reads low, and it failed its check on films. For about 55 bulk oxide glasses at room temperature, it gave a median 0.8 of the measured value, and 0.65 to 1.1 for eight in ten. About a quarter of those were measured as diffusivities, which we multiplied by our own heat capacities. For 19 oxide and nitride films the median was 0.8 too, but that range was 0.5 to 1.6, and it predicted the changes between one laboratory's films no better than assuming none. In–Zn and In–Ga–Zn oxides read 0.45 to 0.75, and no oxide of Hf or Zr could be checked. Other temperatures are nearly unchecked, and the cold values can be much lower still, as Si₃N₄'s was at 100 K.", "at_300_k_w_per_m_k": 1.06, "along_x_y_and_z_at_300_k_w_per_m_k": [1.07, 1.17, 0.95], "by_temperature_w_per_m_k": {"100 K": 0.487, "150 K": 0.709, "200 K": 0.87, "250 K": 0.983, "300 K": 1.06, "400 K": 1.16, "500 K": 1.22, "600 K": 1.25}}, "dielectric_response": {"method": "Perturbation theory in r²SCAN+rVV10 by our DFT code, on a shifted 2×2×2 mesh, with the ions' part from the harmonic modes at Γ. One soft mode can dominate that part in a cell.", "known_error": "These weren't themselves checked against measurements. In 356 oxide cells both constants were a median 2% above those of a method in VASP, whose static constant erred by about 25% against measured oxides. That one was 1.6 to 1.8 times too high for five of nine films with much La or Zr, and only 0.4 to 0.6 of the four highest measured constants, those of Nb₂O₅, SrTa₂O₆, LaLuO₃ and a bismuth borate.", "electronic_dielectric_constant": 4.89, "static_dielectric_constant": 23.5, "mean_born_charges_e": {"O": -2.59, "Ti": 4.8, "Zr": 5.27}}, "notes_on_the_results": {"remarks": ["1 of the 6 melts showed Bragg peaks at first, and ended amorphous only when cooled again, faster."]}, "run_times": ["r²SCAN+rVV10 relaxation, perturbation theory with a field and Allen–Feldman sums in our DFT code (99 atoms): 460 s on 16 vCPUs (AMD EPYC)."]}